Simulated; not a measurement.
{"formula": "MgPd8Te2", "space_group": "C2/m", "property": "electric field gradients and quadrupole couplings", "method": {"name": "r²SCAN", "program": "our DFT code", "known_error": "In our tests on 74 crystals, 83 quadrupole couplings of various elements lay typically 10% from the measured ones, and within 25% four times in five, though small ones can be far off."}, "notes": ["The gradients are for atoms at rest. Vzz is the tensor's principal value of largest size. A coupling is the size of eQVzz/h, for the isotope's tabulated quadrupole moment Q (Stone, IAEA, INDC(NDS)-0833, 2021). A site's number counts its element's sites in the structure's order.", "Spin–orbit coupling is left out, which can move the gradients at and beside Te. In our tests it moved some heavy elements' by next to nothing, and Bi's in Bi₂Se₃ by over half."], "caution": "Some of these results are doubtful; see the notes after them.", "structure": {"cell": {"a": 15.344, "b": 4.089, "c": 6.297, "beta": 109.57}, "sites": [["Mg", "2a", 0, 0, 0], ["Pd", "4i", 0.0842, 0, 0.4572], ["Pd", "4i", 0.1758, 0, 0.9403], ["Pd", "4i", 0.3633, 0, 0.7969], ["Pd", "4i", 0.4642, 0, 0.2556], ["Te", "4i", 0.309, 0, 0.338]], "relaxed_in": "r²SCAN", "starting_structure": "a calculated one from the Alexandria database"}, "values": {"sites": {"Mg": {"Vzz_1e21_V_per_m2": 0.42, "asymmetry": 0.73, "Vzz_axis": "at 75° to its shortest bond (to Pd)", "isotope": "25Mg", "quadrupole_coupling_size_MHz": 2.03, "highest_NQR_line_MHz": 0.561}, "Pd1": {"Vzz_1e21_V_per_m2": -3.54, "asymmetry": 0.73, "isotope": "105Pd", "quadrupole_coupling_size_MHz": 56.5, "highest_NQR_line_MHz": 15.6}, "Pd2": {"Vzz_1e21_V_per_m2": 3.05, "asymmetry": 0.08, "isotope": "105Pd", "quadrupole_coupling_size_MHz": 48.6, "highest_NQR_line_MHz": 14.6}, "Pd3": {"Vzz_1e21_V_per_m2": 3.61, "asymmetry": 0.16, "isotope": "105Pd", "quadrupole_coupling_size_MHz": 57.6, "highest_NQR_line_MHz": 17.2}, "Pd4": {"Vzz_1e21_V_per_m2": 2.91, "asymmetry": 0.12, "isotope": "105Pd", "quadrupole_coupling_size_MHz": 46.4, "highest_NQR_line_MHz": 13.9}, "Te": {"Vzz_1e21_V_per_m2": -7.66, "asymmetry": 0.86}}}, "ground_state": {"method": "r²SCAN", "program": "our DFT code", "energy_above_hull_meV_per_atom": 25, "magnetic_order": "none"}, "notes_on_the_results": {"notes": ["The gradient at Pd1, Pd2, Pd3 and Pd4 is what is left of large parts that cancel. In our repeats of gradients over 0.3 × 10²¹ V/m² that passed our other checks, our DFT code's and VASP's sizes differed by over a quarter at 3 of 36 sites of Pd and 12 of 55 of Pt.", "At Pd1, Pd2, Pd3, Pd4 and Te, a coarser mesh of k-points may change the gradient by up to a quarter, or by 0.04 × 10²¹ V/m² where it is small.", "Where the asymmetry is near 1, Vzz's sign and axis say little."]}, "run_times": {"this_property": ["Our DFT code, r²SCAN single point with electric field gradients, 2 runs (11 atoms): 15 s (512 k-points) and 29 s (1,080 k-points) on 16 vCPUs (AMD EPYC)."]}}